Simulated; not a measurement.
{"fragment": "MoNF4", "formula": "MoNF4", "face": "β-Mo₂N(001)", "about": "Part of a network of reactions for the thermal atomic layer deposition of Mo2N on itself. The slab was cut from the crystal at rev-vdW-DF2's lattice (a = 4.244, c = 7.987 Å), and is 10.3 Å thick, with its lowest 67% of atoms held and Mo and N outermost. In rev-vdW-DF2 it had the lowest surface energy of 12 endings with the film's own formula, of 8 low-index faces that aren't polar, each in its smallest cell. In rev-vdW-DF2's tests of this slab with Cl, CO and an adatom, a finer k-mesh than the energies' moved an energy of adsorption by up to 0.03 eV (1.3%), a wider cell (where the site was the same) by 0.01 eV (0.4%), and more held layers by 0.01 eV (0.6%), where the percentages are of those energies' mean size. In rev-vdW-DF2 3.5% of the bulk crystal's phonon modes are imaginary, down to 125i cm⁻¹, so it may distort, though this slab didn't. By that functional's static energies this ending would take up more N wherever the film is stable, so a lone fragment here binds to a face that would probably be partly covered. Vibrations are taken on a rigid slab, so by the reduced mass the stretch of a bond to one of its N, other than H's, can be a quarter or more too low. The film is taken to be this form of the crystal, though it may grow in another, or be amorphous.", "method": "Plane-wave PAW DFT. rev-vdW-DF2 made the structures and vibrations, from starts that learned potentials proposed, and r²SCAN+rVV10, optB88-vdW and RPBE are single points on those structures. optB88-vdW is close kin to rev-vdW-DF2, so their agreement shows little, and RPBE has no dispersion, so it binds large fragments too weakly. A star marks what is adsorbed. Each fragment is alone in its cell on a clean face, where a film that grows is crowded and rough. Energies are electronic, with no zero-point energy unless they say so. The slab is Mo72N36, with its lowest 72 atoms held, in a cell of 1.08 nm² by 27.5 Å, with a dipole correction. Its k-mesh is 2×2 shifted for structures and 3×3 shifted for energies, which are extrapolated from a Gaussian smearing of 0.2 eV. Each energy had a search for lower electronic states. rev-vdW-DF2's also tested for a magnet, and the other methods have spin only where it found one. Free molecules and solids were relaxed in rev-vdW-DF2 too, in cells and meshes of their own, and each method has one cutoff for them and the slab. Atoms count as bonded within 1.22 times the sum of their covalent radii plus 0.1 Å, and hollows of different stacking aren't told apart. Wavenumbers are with the slab held still, so by the reduced mass the stretch of a bond to one of its atoms is too low, by up to about half where that atom is much the lighter.", "search": "The learned potential PET-MAD relaxed 112 starts, which were made by docking it at random sites. It then tried 96 changes to the lowest. Another learned potential relaxed 144 more starts. DFT relaxed 2 of the proposed structures.", "known_errors": ["Against 9 binding energies of H, O and small molecules on Ru, Rh and Ir, derived from measurements, the mean absolute error was 0.33 eV (29% of the mean size) in rev-vdW-DF2, 0.49 (43%) in r²SCAN+rVV10, 0.33 (29%) in optB88-vdW and 0.29 (25%) in RPBE. In rev-vdW-DF2, all of them were too strong. RPBE's error is mostly that of NH₃ and two alkanes, which it binds too weakly or not at all. In rev-vdW-DF2, 7 differences between them of over 0.2 eV (0.61 on average) were 25% off, and 100% had the right sign. So rev-vdW-DF2 missed our pass mark (0.2 eV and 25%, with differences under 50% off and 85% right in sign). Trends between faces are barely tested. No measured case had a halogen, a precursor or a large ligand, or was on Mo or a compound.", "In all 26 whole reactions that were checked against tabulated enthalpies (of metal halides, carbonyls and RuO₄), all four methods put the way from the gaseous precursor to the film too far uphill, by a mean 1.6 to 1.9 eV a molecule (47% to 57% of the mean size). Their spread doesn't show this error, and how it's shared among the steps is unknown.", "A random 75 early fragments were searched again, about three times as hard and from another seed. In rev-vdW-DF2 that found a state over 0.1 eV lower (3% of a mean formation energy) in 6 of them, by at most 0.8 eV. The larger ones among them had had about 50 to 65 starts on PET-MAD, where later ones have 112."], "first_starts_that_became_something_else_on_PET-MAD": {"MoNF3* + F*": 7}, "formation_energy_eV": {"reaction": "Mo(solid) + 4 HF(g) + NH3(g) → MoNF4* + 3.5 H2(g)", "rev-vdW-DF2": -5.08, "r²SCAN+rVV10": -5.74, "optB88-vdW": -5.56, "RPBE": -3.65, "range": "2.09 eV, 42% of their mean size (0.66 eV without RPBE)", "signs": "agree"}, "in_rev-vdW-DF2": {"bonded": "Mo to 4 Mo; F to 1 Mo (×3); N to 1 Mo", "bonds_to_the_slab_Å": {"Mo1–Mo(s)": [2.89, 2.89, 2.91, 3.08], "F2–Mo(s)": [2.01], "F3–Mo(s)": [2.08], "F4–Mo(s)": [2.08], "N6–Mo(s)": [2.02]}, "own_bonds_Å": {"Mo1–F2": 2.33, "Mo1–F3": 2.07, "Mo1–F4": 2.07, "Mo1–F5": 1.9, "Mo1–N6": 1.73}, "bader_charge_e": -1.66, "bader_charges_e": {"Mo1": 1.92, "F2": -0.69, "F3": -0.67, "F4": -0.67, "F5": -0.6, "N6": -0.95}, "work_function_eV": {"clean": 4.15, "with_it": 5.53}, "d_band_centre_of_the_bonded_atoms_when_clean_eV": -0.3, "largest_move_of_a_slab_atom_Å": 0.12, "wavenumbers_cm-1": "79 95 148 161 169 175 197 214 228 321 354 356 445 456 459 477 616 878", "poses_and_their_eV_above_it_on_the_structures_mesh": [["Mo to 4 Mo; F to 1 Mo (×3); N to 1 Mo", 0.0], ["Mo to 4 Mo; F to 1 Mo (×3); N to 1 Mo", 0.21]], "structure_Å": "Mo1 0.00 0.00 1.84; F2 -1.65 -1.64 1.73; F3 1.32 -1.60 1.88; F4 -1.59 1.33 1.88; F5 -0.33 -0.33 3.68; N6 1.22 1.22 1.71; Mo(s) 1.39 1.39 -0.30; Mo(s) -1.59 -1.57 -0.28; Mo(s) 1.33 -1.55 -0.20; Mo(s) -1.55 1.34 -0.20"}, "run_times": ["a search for a fragment's poses with the learned potential PET-MAD (114 atoms): 952 s on 16 vCPUs (AMD EPYC).", "relaxations with a learned potential, and not DFT (114 atoms): 27 s on one shared H100.", "rev-vdW-DF2 relaxation of a slab, 3 runs (108 to 114 atoms): 56 to 201 s each on 16 vCPUs (AMD EPYC, Intel Xeon).", "rev-vdW-DF2 single point on a slab, with a search for lower electronic states, 3 runs (108 to 114 atoms): 31 to 1,487 s each on 16 vCPUs (AMD EPYC, Intel Xeon).", "r²SCAN+rVV10 single point on a slab, with a search for lower electronic states, 2 runs (108 to 114 atoms): 227 to 309 s each on 16 vCPUs (AMD EPYC).", "optB88-vdW single point on a slab, with a search for lower electronic states, 2 runs (108 to 114 atoms): 95 to 158 s each on 16 vCPUs (Intel Xeon).", "RPBE single point on a slab, with a search for lower electronic states, 2 runs (108 to 114 atoms): 56 to 122 s each on 16 vCPUs (AMD EPYC, Intel Xeon).", "rev-vdW-DF2 force constants of an adsorbate by finite differences in the DFT code (114 atoms): 867 s on 16 vCPUs (Intel Xeon)."]}